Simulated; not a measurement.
{"formula": "C18H20", "space_group": "P2_1/c", "property": "refractive index and optical absorption", "method": {"name": "r²SCAN+rVV10 by independent particles, moved to HSE06's gap, without excitons, local fields, phonons or spin–orbit coupling", "program": "dft", "known_error": "In our tests on three crystals of molecules or rare-gas atoms the refractive index was 6 to 9% too high, partly because their relaxed cells are denser than the measured ones."}, "notes": ["Local fields, which are strong in a molecule or a molecular ion, would lower the index most along its bonds, and can halve the birefringence.", "The onsets rest on HSE06's gap, which is too narrow in such crystals, and leave out excitons, which lower a real edge and so take back much of that error, or reverse it. In our two tests, that gap lay 0.3 and 0.4 eV above the measured edge of absorption.", "Coordinates of k are in the reciprocal axes of the conventional cell.", "The remaining notes are on the crystal's structure and ground state.", "In a crystal of molecules, the gap in r²SCAN+rVV10 was typically 35 to 45% narrower than by G₀W₀ in our tests."], "values": {"refractive_index_at_long_wavelengths": 1.76, "electronic_permittivity": 3.1, "refractive_index_at_589_nm": 1.8, "refractive_index_at_589_nm_by_polarisation": {"at 24° from c": 1.75, "along b": 1.75, "at 50° from a": 1.89}, "birefringence_at_long_wavelengths": 0.125, "birefringence_at_589_nm": 0.138, "abbe_number": 28, "onset_of_direct_absorption_at_1_per_μm_eV": 5.31, "onset_above_band_gap_eV": 0.02, "onset_of_direct_absorption_at_10_per_μm_eV": 5.38, "direct_absorption_at_589_nm_per_μm": 0, "efficiency_of_an_ideal_solar_cell_0.5_μm_thick_by_direct_absorption_percent": 0.0}, "structure": {"cell": {"a": 5.35, "b": 17.623, "c": 7.34, "beta": 115.55}, "sites": [["C", "4e", 0.0457, 0.021, 0.3226], ["C", "4e", 0.0337, 0.5627, 0.8761], ["C", "4e", 0.0342, 0.7093, 0.4953], ["C", "4e", 0.062, 0.1127, 0.808], ["C", "4e", 0.1214, 0.6624, 0.6639], ["C", "4e", 0.147, 0.0712, 0.5098], ["C", "4e", 0.2396, 0.2074, 0.1495], ["C", "4e", 0.3361, 0.1109, 0.9553], ["C", "4e", 0.4246, 0.1579, 0.1238], ["H", "4e", 0.1525, 0.1307, 0.4686], ["H", "4e", 0.1793, 0.0277, 0.245], ["H", "4e", 0.1621, 0.5389, 0.2849], ["H", "4e", 0.18, 0.7475, 0.4765], ["H", "4e", 0.2455, 0.5801, 0.9787], ["H", "4e", 0.3069, 0.2444, 0.2803], ["H", "4e", 0.3355, 0.6649, 0.7766], ["H", "4e", 0.3607, 0.0552, 0.6108], ["H", "4e", 0.3601, 0.6566, 0.2662], ["H", "4e", 0.4838, 0.0732, 0.9366]], "relaxed_in": "r²SCAN+rVV10", "starting_structure": "a measured one from the Crystallography Open Database"}, "ground_state": {"method": "r²SCAN+rVV10", "program": "dft", "energy_above_hull_meV_per_atom": 102, "magnetic_order": "none"}, "notes_on_the_results": {"notes": ["Every transition is moved up by 0.80 eV, which makes the least direct gap 5.31 eV, as in HSE06. That is also its band gap, to within 0.02 eV.", "The transition across r²SCAN+rVV10's least direct gap, at a point near k = (0.02, 0.07, 0.43), is weak: its Kane energy 2|p|²/m is 0.38 eV, as a mean over polarisations. That is summed over the 2 transitions within about 0.03 eV of the lowest. The first transition at that point whose mean Kane energy is 1 eV or more lies 0.08 eV higher. But absorption is strong just above that gap, so the transition across the least direct gap doesn't describe the edge.", "The polarisations' onsets lie close together: their spread, from where one reaches 1 per μm to where all do, is 0.05 eV.", "Up to 12 eV, the mean ε₂, smoothed by 0.1 eV, has peaks of 9.4 at 6.0 eV and 1.4 at 9.1 eV.", "The remaining notes are on the crystal's structure and ground state.", "Its volume ends 8% smaller than in the measured structure from which it began. The calculation leaves out thermal and zero-point expansion."]}, "run_times": {"this_property": ["HSE06 single point with band energies (76 atoms, 10 k-points, bands at 11 k-points): 36 s on 16 vCPUs (AMD EPYC).", "r²SCAN+rVV10 single point with independent-particle optics (76 atoms, 30 k-points, 257 bands, k·p interpolation between the k-points): 44 s on 16 vCPUs (Intel Xeon).", "r²SCAN+rVV10 single point with independent-particle optics (76 atoms, 30 k-points, 1 k-point for the optics, 115 empty bands): 45 s on 16 vCPUs (Intel Xeon).", "Together these used 33 vCPU-minutes."]}}